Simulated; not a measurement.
{"formula": "CsReH2Cl8", "space_group": "P-1", "property": "refractive index and optical absorption", "method": {"name": "r²SCAN+rVV10 by independent particles, moved to HSE06's gap, without excitons, local fields, phonons or spin–orbit coupling", "program": "dft", "known_error": "We have no test on magnets, and in our tests on 54 other crystals with direct gaps over 1.2 eV, it missed the refractive index measured below the gap by 3% on average."}, "notes": ["Spin–orbit coupling, which is left out, may change the gap and this spectrum.", "The onsets share the error of HSE06's gap. In our one test on a magnet of a 4d or 5d metal HSE06's gap was about 2 eV wider than the measured one, and in 44 magnetic insulators of 3d metals it missed by 0.7 eV on average.", "The remaining notes are on the crystal's structure and ground state.", "Without a U, the gap in r²SCAN+rVV10 of a compound with moments on an open d shell can be several times too narrow.", "The magnetic orders were compared without spin–orbit coupling, which is strong on Re, and can change which is lowest.", "r²SCAN+rVV10 can choose the wrong magnetic order, or give one to a crystal that really has none."], "caution": "Some of these results are doubtful; see the notes after them.", "values": {"refractive_index_at_long_wavelengths": 2.14, "electronic_permittivity": 4.57, "refractive_index_at_589_nm": 1.98, "refractive_index_at_589_nm_by_polarisation": {"at 15° from b": 1.65, "at 12° from a": 2.07, "at 42° from c": 2.19}, "birefringence_at_long_wavelengths": 0.574, "birefringence_at_589_nm": 0.536, "abbe_number": null, "onset_of_direct_absorption_at_1_per_μm_eV": 1.28, "onset_above_band_gap_eV": 0.01, "onset_of_direct_absorption_at_10_per_μm_eV": 1.29, "direct_absorption_at_589_nm_per_μm": 0.29, "efficiency_of_an_ideal_solar_cell_0.5_μm_thick_by_direct_absorption_percent": 17.0}, "structure": {"cell": {"a": 6.333, "b": 6.121, "c": 8.782, "alpha": 91.26, "beta": 60.44, "gamma": 81.6}, "sites": [["Cs", "1a", 0, 0, 0], ["Re", "1b", 0, 0, 0.5], ["H", "2i", 0.5359, 0.6173, 0.2811], ["Cl", "2i", 0.0044, 0.3053, 0.6543], ["Cl", "2i", 0.3025, 0.1046, 0.2431], ["Cl", "2i", 0.304, 0.7867, 0.5431], ["Cl", "2i", 0.3346, 0.4475, 0.8882]], "relaxed_in": "r²SCAN+rVV10", "starting_structure": "a calculated one from the Alexandria database"}, "ground_state": {"method": "r²SCAN+rVV10", "program": "dft", "energy_above_hull_meV_per_atom": 7, "magnetic_order": "antiferromagnetic"}, "notes_on_the_results": {"notes": ["Every transition is moved up by 0.99 eV, which makes the least direct gap 1.28 eV, as in HSE06. That is also its band gap, to within 0.02 eV.", "The transition across r²SCAN+rVV10's least direct gap is weak: its Kane energy 2|p|²/m is 0.06 eV, as a mean over polarisations. No transition at that point up to 3.0 eV higher has a mean Kane energy of 1 eV. But absorption is strong just above that gap, so the transition across the least direct gap doesn't describe the edge.", "Some polarisation reaches 1 per μm at 1.28 eV, but from 1.69 to 2.34 eV none does, and only at 2.57 eV do they all. The first polarisation lies at 4° from b and the last at 32° from c, 58° apart. In between, the strongest absorption falls back to 0.00 per μm, at 1.73 eV.", "Up to 8 eV, the mean ε₂, smoothed by 0.1 eV, has peaks of 5.8 at 1.4 eV, 3.0 at 4.4 eV and 2.5 at 6.6 eV.", "Light of 589 nm lies above the direct gap, so the index there is the real part of a complex one, which we haven't tested and which can change fast with the wavelength. The mean index rises by 0.3161 from 656 to 486 nm, for an Abbe number of 3.1, which doesn't count, since the crystal absorbs at or near those wavelengths.", "Sunlight (AM1.5G) offers 36.7 mA/cm² above the band gap of 1.27 eV, of which a film 500 nm thick on a mirror, with no reflection at its front, absorbs 19.3. With only the radiative loss of a perfect absorber with that gap, a film's efficiency would be 17.0%. That is as uncertain as the absorption near the edge.", "The shift exceeds the gap that it corrects, so the strength of the absorption near the edge is uncertain. Where that absorption is strong, the index is uncertain too, even at long wavelengths. In a magnet one shift for all transitions is crude, and those within an ion's own shell, which colour many such crystals, are missing. If p, d or f levels of Re form a band edge, spin–orbit coupling mixes them, which can brighten a weak or forbidden transition, though not one that parity forbids, and can shrink the spread between polarisations.", "A weaker band lies below the main absorption, and the onset at 1 per μm may be either's.", "The remaining notes are on the crystal's structure and ground state.", "The crystal's relaxation moved far from the starting structure.", "The crystal's strongest bonds, judged by their lengths, formed layers before its relaxation, and now form a three-dimensional network."]}, "run_times": {"this_property": ["HSE06 single point with band energies (24 atoms, 18 k-points, bands at 9 k-points, spin-polarised): 63 s on 32 vCPUs (Intel Xeon).", "r²SCAN+rVV10 single point with independent-particle optics (24 atoms, 72 k-points, 199 bands, k·p interpolation between the k-points, spin-polarised): 2.0 min on 16 vCPUs (AMD EPYC).", "r²SCAN+rVV10 single point with independent-particle optics (24 atoms, 72 k-points, 1 k-point for the optics, 40 empty bands, spin-polarised): 73 s on 16 vCPUs (Intel Xeon).", "Together these used 85 vCPU-minutes."]}}